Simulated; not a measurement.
{"formula": "Sc3Cu4Ge4", "space_group": "Immm", "property": "plasma frequency and Fermi velocity", "method": {"name": "r²SCAN", "program": "The DFT code and BoltzTraP2 26.3.1", "known_error": "In our tests on 28 metals, its plasma frequencies missed the measured ones by 13% in the median and were mostly too high, most of all in the magnets Fe and FeSn, at 1.7 and 2.6 times the measured."}, "notes": ["BoltzTraP2 interpolated the bands from 520 irreducible k-points. The sums over the Fermi surface are at 300 K, without spin–orbit coupling. The plasma frequency is Drude's, unscreened. All electrons are taken to have one mean free path λ, which isn't calculated. Correlations that make electrons heavier are left out."], "values": {"plasma_frequency_eV": 3.14, "rms_fermi_velocity_1e5_m_per_s": 5.58, "resistivity_times_mean_free_path_1e-16_ohm_m2": 29.8, "lowest_plasma_frequency_eV": 2.36, "highest_plasma_frequency_eV": 3.8, "resistivity_times_mean_free_path_along_best_axis_1e-16_ohm_m2": 22.8, "resistivity_times_mean_free_path_along_worst_axis_1e-16_ohm_m2": 50.3}, "structure": {"cell": {"a": 4.002, "b": 6.508, "c": 13.293}, "sites": [["Sc", "2a", 0, 0, 0], ["Sc", "4j", 0.5, 0, 0.3727], ["Cu", "8l", 0, 0.3065, 0.3281], ["Ge", "4h", 0, 0.1932, 0.5], ["Ge", "4i", 0, 0, 0.217]], "relaxed_in": "r²SCAN", "starting_structure": "a calculated one from the Materials Project"}, "ground_state": {"method": "r²SCAN", "program": "dft", "energy_above_hull_meV_per_atom": 0, "magnetic_order": "none"}, "notes_on_the_results": {"notes": ["The plasma frequency is 3.80 eV along a, 3.09 along b and 2.36 along c, with a root mean square of 3.14.", "The resistivity times λ is 22.8 × 10⁻¹⁶ Ω m² along a, 27.0 along b and 50.3 along c, with a harmonic mean of 29.8."]}, "run_times": {"this_property": ["r²SCAN single point with band energies, 5 runs (11 atoms, 240 k-points): from 12 s (bands at 210 k-points) to 34 s (bands at 320 k-points) on 16 vCPUs, summing to 2.0 min.", "BoltzTraP2, band interpolation and Boltzmann transport, 3 runs (11 atoms, 4 bands): from 4 s (77 irreducible k-points) to 5 s (520 irreducible k-points) on 4 vCPUs (Intel Xeon), summing to 13 s.", "Together these used 33 vCPU-minutes."]}}